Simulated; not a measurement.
{"formula": "Ba3Ag4Ge2", "space_group": "C2/m", "property": "electric field gradients and quadrupole couplings", "method": {"name": "r²SCAN", "program": "dft", "known_error": "In our tests on 74 crystals, 83 quadrupole couplings of various elements lay typically 10% from the measured ones, and within 25% four times in five, though small ones can be far off."}, "notes": ["The gradients are for atoms at rest. Vzz is the tensor's principal value of largest size. A coupling is the size of eQVzz/h, for the isotope's tabulated quadrupole moment Q (Stone, IAEA, INDC(NDS)-0833, 2021). A site's number counts its element's sites in the structure's order."], "caution": "Some of these results are doubtful; see the notes after them.", "structure": {"cell": {"a": 12.311, "b": 4.678, "c": 9.31, "beta": 99.77}, "sites": [["Ba", "2a", 0, 0, 0], ["Ba", "4i", 0.3274, 0, 0.336], ["Ag", "4i", 0.0548, 0, 0.3784], ["Ag", "4i", 0.2839, 0, 0.9332], ["Ge", "4i", 0.3991, 0, 0.714]], "relaxed_in": "r²SCAN", "starting_structure": "a calculated one from the Alexandria database"}, "values": {"sites": {"Ba1": {"Vzz_1e21_V_per_m2": 7.51, "asymmetry": 0.71, "Vzz_axis": "at 66° to its shortest bond (to Ag)", "isotope": "137Ba", "quadrupole_coupling_size_MHz": 42.9, "highest_NQR_line_MHz": 23.2}, "Ba2": {"Vzz_1e21_V_per_m2": -7.36, "asymmetry": 0.92, "Vzz_axis": "at 32° to its shortest bond (to Ag)", "isotope": "137Ba", "quadrupole_coupling_size_MHz": 42.0, "highest_NQR_line_MHz": 23.8}, "Ag1": {"Vzz_1e21_V_per_m2": -15.3, "asymmetry": 0.62}, "Ag2": {"Vzz_1e21_V_per_m2": 12.7, "asymmetry": 0.79}, "Ge": {"Vzz_1e21_V_per_m2": -7.56, "asymmetry": 0.47, "isotope": "73Ge", "quadrupole_coupling_size_MHz": 35.8, "highest_NQR_line_MHz": 5.86}}}, "ground_state": {"method": "r²SCAN", "program": "dft", "energy_above_hull_meV_per_atom": 47, "magnetic_order": "none"}, "notes_on_the_results": {"notes": ["At Ag1, Ag2 and Ge, a coarser mesh of k-points may change the gradient by up to a quarter, or by 0.04 × 10²¹ V/m² where it is small.", "Where the asymmetry is near 1, Vzz's sign and axis say little."]}, "run_times": {"this_property": ["r²SCAN single point with electric field gradients, 2 runs (9 atoms): 26 s (768 k-points) and 36 s (1,620 k-points) on 16 vCPUs (AMD EPYC)."]}}